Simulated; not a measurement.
{"material": "amorphous Hf₃₉Zr₂₇La₂₆Al₈ oxynitride with 42% N", "nominal_atomic_percent": {"Al": 3.18, "Hf": 15.52, "La": 10.35, "N": 25.28, "O": 34.91, "Zr": 10.75}, "how_its_cells_were_made": "The learned potential PET-MAD-S 1.6 cooled 6 melts of about 102 atoms (starting temperature 4300 to 4500 K) at 95 to 99 K/ps, with its pressure corrected to DFT's, to 45% of their starting temperature, and then to 300 K in a few ps. VASP, in r²SCAN+rVV10 without spin, then relaxed each glass's atoms and volume at 0 K. Springs kept the hot anions from pairing. So fast a quench leaves more disorder than a real glass has, and the composition may really crystallise or unmix.", "cell": "Number 5 of 6. One cell's values scatter about the glass's.", "atoms_in_the_cell": {"Al": 3, "Hf": 16, "La": 11, "N": 26, "O": 36, "Zr": 11}, "structure": {"method": "A learned potential's quench, last relaxed in r²SCAN+rVV10 by our DFT code.", "cubic_cell_side_angstrom": 11.34, "positions_angstrom": {"Al": [[8.87, 9.35, 0.95], [8.29, 7.08, 10.1], [2.71, 7.87, 10.99]], "Hf": [[2.25, 10.26, 7.54], [6.24, 6.45, 4.65], [8.68, 1.22, 0.99], [8.73, 6.07, 1.73], [7.01, 4.53, 10.73], [0.12, 0.69, 11.08], [0.77, 6.81, 5.42], [11.13, 3.91, 6.83], [7.16, 9.46, 6.28], [2.8, 0.99, 9.97], [0.22, 6.09, 9.25], [3.3, 5.11, 4.17], [5.82, 1.53, 11.01], [9.21, 4.76, 4.49], [6.29, 3.74, 6.51], [5.89, 6.36, 8.22]], "La": [[5.37, 7.26, 1.27], [5.97, 9.47, 9.63], [3.06, 4.08, 0.07], [10.19, 9.44, 9.45], [0.65, 6.88, 1.84], [0.56, 3.31, 3.08], [8.81, 1.36, 5.15], [3.0, 1.21, 4.64], [5.98, 3.27, 2.8], [3.75, 8.79, 4.49], [0.41, 10.52, 2.67]], "N": [[1.33, 8.54, 6.77], [8.04, 2.69, 10.99], [4.59, 6.78, 3.41], [1.28, 5.41, 7.57], [9.97, 10.83, 0.59], [6.99, 4.01, 8.64], [9.04, 8.57, 5.91], [2.37, 3.62, 5.3], [9.8, 7.15, 8.9], [8.01, 6.65, 3.67], [10.47, 3.25, 4.93], [0.99, 11.14, 9.25], [4.26, 5.21, 7.67], [9.82, 7.86, 1.71], [1.7, 7.51, 9.53], [0.04, 8.28, 4.18], [0.96, 11.31, 6.37], [1.25, 2.52, 10.71], [10.32, 5.79, 5.97], [3.9, 2.27, 8.92], [6.87, 0.23, 0.79], [8.18, 8.81, 10.71], [4.06, 0.7, 0.2], [6.45, 6.52, 10.18], [10.01, 4.87, 2.58], [7.1, 5.78, 6.49]], "O": [[5.12, 1.2, 3.3], [8.85, 5.58, 11.03], [1.35, 5.76, 3.7], [10.49, 4.26, 8.9], [8.0, 1.51, 2.86], [1.01, 1.19, 3.46], [5.26, 4.56, 4.76], [5.37, 3.48, 0.2], [4.53, 7.91, 8.26], [1.64, 11.27, 0.72], [3.76, 10.94, 6.26], [1.12, 2.59, 7.64], [2.72, 10.44, 3.22], [6.54, 0.92, 9.28], [4.6, 2.45, 6.36], [7.59, 3.52, 4.81], [6.83, 5.23, 1.49], [3.8, 10.88, 8.86], [7.28, 8.07, 7.97], [10.56, 2.17, 1.09], [0.5, 5.24, 11.16], [8.0, 9.6, 2.49], [7.16, 10.81, 4.81], [1.94, 8.67, 1.1], [4.15, 8.94, 11.17], [5.09, 9.6, 2.41], [3.33, 6.37, 0.39], [10.03, 10.64, 4.32], [9.69, 2.34, 7.28], [10.07, 1.51, 9.71], [9.85, 10.73, 7.49], [6.23, 10.52, 7.59], [3.34, 3.96, 2.46], [7.05, 1.86, 6.94], [2.87, 6.75, 5.57], [5.85, 8.26, 5.43]], "Zr": [[10.98, 9.74, 5.91], [9.22, 8.47, 3.74], [10.75, 3.52, 10.78], [8.86, 6.88, 7.03], [2.82, 6.88, 7.74], [6.49, 11.08, 2.81], [5.06, 0.89, 7.66], [8.13, 2.28, 8.77], [2.98, 3.6, 7.3], [11.24, 0.97, 7.86], [3.45, 10.36, 1.26]]}}, "density": {"method": "The volume that VASP's r²SCAN+rVV10 gave after the learned potential's quench.", "known_error": "It was 4% from the measured density (root mean square) in 45 oxide glasses and dense films.", "g_per_cm3": 7.3}, "thermal_conductivity": {"method": "Calculated by the harmonic theory of Allen and Feldman, in r²SCAN+rVV10 without spin, by our plane-wave PAW DFT code. That relaxed the cell's atoms again at its volume, to 0.003 eV/Å, and found its force constants by perturbation theory, at 500 eV and Γ. They were interpolated to 4×4×4 wavevectors, with the long-ranged forces of the Born charges. A mode's diffusivity sums its couplings to the others by the heat flux, and we gave that sum's delta function a Gaussian's standard deviation of 1 meV, which is four spacings of the lower half of the modes. The modes have Bose–Einstein statistics, and the structure is frozen at every temperature. Anharmonicity, the long free paths of sound waves, any electrons' heat and a film's interfaces are left out.", "known_error": "It usually reads low, and it failed its check on films. For about 55 bulk oxide glasses at room temperature, it gave a median 0.8 of the measured value, and 0.65 to 1.1 for eight in ten. About a quarter of those were measured as diffusivities, which we multiplied by our own heat capacities. For 19 oxide and nitride films the median was 0.8 too, but that range was 0.5 to 1.6, and it predicted the changes between one laboratory's films no better than assuming none. In–Zn and In–Ga–Zn oxides read 0.45 to 0.75, and no oxide of Hf or Zr could be checked. Other temperatures are nearly unchecked, and the cold values can be much lower still, as Si₃N₄'s was at 100 K.", "at_300_k_w_per_m_k": 0.738, "along_x_y_and_z_at_300_k_w_per_m_k": [0.729, 0.764, 0.721], "by_temperature_w_per_m_k": {"100 K": 0.375, "150 K": 0.51, "200 K": 0.613, "250 K": 0.686, "300 K": 0.738, "400 K": 0.802, "500 K": 0.837, "600 K": 0.858}}, "dielectric_response": {"method": "Perturbation theory in r²SCAN+rVV10 by our DFT code, on a shifted 2×2×2 mesh, with the ions' part from the harmonic modes at Γ. One soft mode can dominate that part in a cell.", "known_error": "These weren't themselves checked against measurements. In 356 oxide cells both constants were a median 2% above those of a method in VASP, whose static constant erred by about 25% against measured oxides. That one was 1.6 to 1.8 times too high for five of nine films with much La or Zr, and only 0.4 to 0.6 of the four highest measured constants, those of Nb₂O₅, SrTa₂O₆, LaLuO₃ and a bismuth borate.", "electronic_dielectric_constant": 5.57, "static_dielectric_constant": 24.8, "mean_born_charges_e": {"Al": 2.78, "Hf": 4.49, "La": 4.35, "N": -3.2, "O": -2.73, "Zr": 4.85}}, "run_times": ["r²SCAN+rVV10 relaxation, perturbation theory with a field and Allen–Feldman sums in our DFT code (103 atoms): 822 s on 16 vCPUs (AMD EPYC)."]}